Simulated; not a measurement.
{"title": "Al (adatom) + Si (top layer) → Al (top layer) + Si (adatom), on Si(001)-2×1, strained by −1.5% in its plane, with its path", "sort": "an adatom's exchange into the top layer", "process": "epitaxy on Si from the vapour, or its doping, pretreatment or contamination", "equation": "Al (adatom) + Si (top layer) → Al (top layer) + Si (adatom)", "surface": "Si(001)-2×1, strained by −1.5% in its plane: rows of dimers, eight to a cell. It is clean. Before the step it holds one adatom, in the lowest place that was found outside the top layer. The displaced atom ends wherever the lowest path that was found leaves it, which needn't be its own lowest place.", "series": [{"series": "an adatom's exchange into the top layer, as the dopant changes (crystal: Si; face: (001)-2×1; cover: none; strain: strained by −1.5% in its plane)", "what_changes": "the dopant", "here": "Al"}, {"series": "an adatom's exchange into the top layer, as the strain changes (dopant: Al; crystal: Si; face: (001)-2×1; cover: none)", "what_changes": "the strain", "here": "strained by −1.5% in its plane"}], "method": {"slab": "The slab has 7 atomic layers, and was built, before its strain, at the bulk's r²SCAN+rVV10 lattice constants. Its lowest two layers are held, as is the underside's ending of H. The top's reconstruction and cover were chosen, and weren't tested against others. For this record DFT relaxed all but the 64 held atoms of the slab's 145 (AlSi₁₁₂H₃₂), in a periodic cell of 15.14 by 15.14 Å at 90° (2.29 nm²) that is 22.5 Å high.", "dft": "Plane-wave PAW DFT in our DFT code, with a cutoff of 510 eV (around which the plane waves fade out), the single k-point (0.25, 0.25), Gaussian smearing of 0.02 eV and a dipole correction. Structures were converged on r²SCAN+rVV10's own forces, to 0.03 eV/Å unless a doubt says otherwise, by our optimiser, in which a learned potential only chooses the next point. Each energy is then a single point with a search for lower electronic states, magnetic ones included. The values in HSE06-D3(BJ), rev-vdW-DF2 and RPBE are such single points on r²SCAN+rVV10's structures, and not those methods' own minima or saddles. RPBE has no dispersion term, so can put a state that dispersion binds, as it does a large adsorbed molecule, far too high.", "search": "Paths were searched with the potential PET-MAD (PET-MAD-S 1.6, learned from r²SCAN without spin), with D3(BJ) added. It relaxed 30 chains of images to 5 given ends, and found 26 paths, repeats included. 3 of the lowest paths were then tried in DFT. The record gives one that runs downhill from the gas if there is one, and otherwise the lowest, preferring those without side reactions. Each saddle has a negative curvature in DFT, and was followed down on both sides. A lower path, or another reaction altogether, may exist.", "zero_point_terms": "They are harmonic, from the vibrations of 6 atoms at and around the reacting bonds, with all the others held. Each is for r²SCAN+rVV10's own states, and needn't suit a method whose value is between others. ", "warnings": "The optimiser's points go through the program's interface for dynamics, which can warn of a trajectory's energy whenever the search jumps to an unrelated structure. A real change of electronic state at a given structure shows against its single point, and is then listed as a doubt."}, "known_errors": ["This sort of step hasn't been checked against measurements. Where 17 of our saddles' energies from the gas were set against experiments, mostly for small molecules on silicon and metals, r²SCAN+rVV10 was off by 0.38 eV on average (70% of their mean size), and too low in 16. On the same structures the error was 0.30 eV (55%) in rev-vdW-DF2, 0.28 eV (51%) in RPBE.", "In 94 random steps of this kind, a second search with two to four times the tries found a path more than 0.1 eV lower, or one with no barrier, in 6, where barriers averaged 1.0 eV. Six slower ones hadn't ended, and neither search can find a mechanism that wasn't among its routes.", "On our structures, mostly of non-metals, VASP's single points repeated 133 of r²SCAN+rVV10's barriers to 0.008 eV on average (1% of their mean size), and 159 reaction energies to 0.012 eV (1%). A finer k-mesh moved such values by under 0.01 eV on average (under 1%), and by 0.17 eV at most.", "Energies are electronic ones, extrapolated to no smearing, with no zero-point, thermal or entropy terms and no spin–orbit coupling. They hold for this slab and coverage, and the slab's size wasn't varied for this case."], "doubts": ["Some of these results are doubtful; see the notes after them."], "reacting_bonds": {"site_and_mechanism": "the Al adatom takes a top Si atom's place, and pushes it out onto the surface"}, "outcome": "Three saddles were found on the path.", "values": [{"quantity": "barrier", "definition": "The energy of saddle 1 less that of the surface before the step. It's the path's largest rise from a minimum to a later saddle.", "eV": null}, {"quantity": "reverse barrier", "definition": "The energy of saddle 1 less that of intermediate 1. It's the largest such rise on the way back from the path's end.", "eV": null}, {"quantity": "reaction energy", "definition": "The energy of the path's end less that of the surface before the step. It's negative where the step releases energy. The product is the minimum in which this path ends, and may not be the lowest.", "eV": {"r²SCAN+rVV10": 0.45, "HSE06-D3(BJ)": 0.58, "rev-vdW-DF2": 0.5, "RPBE": 0.43}, "agreement": "The slab's 3 methods with dispersion agree on the sign, and span 0.13 eV, or 29% of r²SCAN+rVV10's value. RPBE, without dispersion, has the same sign as r²SCAN+rVV10.", "zero_point_term_to_add_eV": {"r²SCAN+rVV10": 0.0}}, {"quantity": "reaction energy to the lowest product found", "definition": "The same equation's energy, to the lowest product of a separate search over sites and conformers, which a learned potential proposed and DFT relaxed. No path to that product was calculated. This case's series take this value. In it Si7 is bonded to Si4, Si8 and Si20; Al145 is bonded to Si19, Si23 and Si8.", "eV": {"r²SCAN+rVV10": 0.07, "HSE06-D3(BJ)": 0.05, "rev-vdW-DF2": 0.17, "RPBE": 0.17}, "agreement": "The slab's 3 methods with dispersion agree on the sign, and span 0.12 eV. RPBE, without dispersion, has the same sign as r²SCAN+rVV10."}], "notes": ["Where two minima follow each other on the path, the saddle between them wasn't located. They can differ in conformation or in bonding.", "No rate is given, since the barrier or the vibrations that were calculated don't support one.", "HSE06-D3(BJ)'s values are less sure, since the program warned of the surface before the step, saddle 1, intermediate 1, saddle 2, saddle 3 and the path's end (dispersion reference change)."], "states": {"about": "All of these are r²SCAN+rVV10's, unless a key names another method. An atom's number is its place in the cell, and a bonded neighbour is any atom within about 1.3 times the sum of the covalent radii, which at a saddle can be a mere contact. Energies count from the surface before the step, with any arriving gas far away. An imaginary wavenumber is from DFT's curvature along a direction that the optimiser's model gave, so its size is a lower limit. Bader's charges are left out where their basins were doubtful, and on a slab with covalent bonds between like atoms, where their signs can mislead. Löwdin's are on another scale, and are too positive by the electrons that their orbitals miss, as their mean shows. Atoms' moments are Hirshfeld's. A slab's gap and edges are those of the whole thin slab at its k-points, surface states and underside included, so they aren't the material's own. Those points omit Γ, so they can overstate even the slab's gap, and serve only to compare states. The dipole is the whole cell's, and is positive where its positive end is on top.", "in_order": [{"state": "the surface before the step", "is": "a minimum", "energy_eV": 0.0, "bonded_neighbours_Å": {"Si11": "Si27 2.34, Si23 2.37, Si12 2.39, Al145 2.46", "Al145": "Si7 2.46, Si11 2.46, Si23 2.77"}, "loewdin_charges_e": {"Si11": -0.03, "Al145": 0.35, "mean of all atoms": 0.04}, "moments_muB": {"cell": 1.0, "Si12": 0.57}, "gap_eV": {"r²SCAN+rVV10": 0.62, "HSE06-D3(BJ)": 0.98}, "band_edges_from_the_vacuum_eV": {"r²SCAN+rVV10": {"highest_filled": -5.09, "lowest_empty": -4.47}, "HSE06-D3(BJ)": {"highest_filled": -5.23, "lowest_empty": -4.25}}, "dipole_e_Å": -0.1}, {"state": "the path's start", "is": "a minimum", "energy_eV": 0.0}, {"state": "saddle 1", "is": "a saddle", "energy_eV": 1.62, "imaginary_wavenumber_per_cm": 34, "bonded_neighbours_Å": {"Si11": "Al145 2.36, Si12 2.39, Si27 2.51", "Al145": "Si11 2.36, Si23 2.36, Si7 2.82, Si12 2.92"}, "loewdin_charges_e": {"Si11": -0.08, "Al145": 0.33, "mean of all atoms": 0.04}, "moments_muB": {"cell": 1.0, "Si7": 0.33, "Al145": 0.17, "Si23": 0.11}, "gap_eV": {"r²SCAN+rVV10": 0.48, "HSE06-D3(BJ)": 0.79}, "dipole_e_Å": -0.24, "other_bonds_since_the_reactants": "Si12–Al145 formed, and Si11–Si23 parted"}, {"state": "intermediate 1", "is": "a minimum", "energy_eV": 0.4, "bonded_neighbours_Å": {"Si11": "Si15 2.33, Si27 2.46, Al145 2.44", "Al145": "Si23 2.43, Si11 2.44, Si12 2.45, Si27 2.51"}, "loewdin_charges_e": {"Si11": 0.05, "Al145": 0.15, "mean of all atoms": 0.04}, "moments_muB": {"cell": 1.0, "Si11": 0.5}, "gap_eV": {"r²SCAN+rVV10": 0.66, "HSE06-D3(BJ)": 1.01}, "dipole_e_Å": -0.22, "other_bonds_since_the_reactants": "Si11–Si15, Si12–Al145 and Si27–Al145 formed, and Si7–Al145, Si11–Si12 and Si11–Si23 parted"}, {"state": "intermediate 2", "is": "a minimum", "energy_eV": 0.52, "other_bonds_since_the_reactants": "Si11–Si15, Si12–Al145 and Si27–Al145 formed, and Si7–Al145, Si11–Si12 and Si11–Si23 parted"}, {"state": "saddle 2", "is": "a saddle", "energy_eV": 0.91, "imaginary_wavenumber_per_cm": 75, "bonded_neighbours_Å": {"Si11": "Al145 2.37, Si15 2.51, Si12 2.52, Si27 2.92", "Al145": "Si23 2.34, Si11 2.37, Si27 2.41, Si12 2.64"}, "loewdin_charges_e": {"Si11": 0.1, "Al145": 0.22, "mean of all atoms": 0.04}, "moments_muB": {"cell": 1.0, "Si16": 0.53}, "gap_eV": {"r²SCAN+rVV10": 0.65, "HSE06-D3(BJ)": 1.01}, "dipole_e_Å": -0.26, "other_bonds_since_the_reactants": "Si11–Si15, Si12–Al145 and Si27–Al145 formed, and Si7–Al145 and Si11–Si23 parted"}, {"state": "intermediate 3", "is": "a minimum", "energy_eV": 0.87, "other_bonds_since_the_reactants": "Si11–Si15, Si12–Al145 and Si27–Al145 formed, and Si7–Al145, Si11–Si23 and Si11–Si27 parted"}, {"state": "saddle 3", "is": "a saddle", "energy_eV": 0.89, "imaginary_wavenumber_per_cm": 82, "bonded_neighbours_Å": {"Si11": "Si12 2.33, Al145 2.39", "Al145": "Si11 2.39, Si23 2.39, Si27 2.40, Si12 2.76"}, "loewdin_charges_e": {"Si11": 0.02, "Al145": 0.18, "mean of all atoms": 0.04}, "moments_muB": {"cell": 1.0, "Si16": 0.5}, "gap_eV": {"r²SCAN+rVV10": 0.63, "HSE06-D3(BJ)": 0.94}, "dipole_e_Å": -0.22, "other_bonds_since_the_reactants": "Si12–Al145 and Si27–Al145 formed, and Si7–Al145, Si11–Si23 and Si11–Si27 parted"}, {"state": "the path's end", "is": "a minimum", "energy_eV": 0.45, "bonded_neighbours_Å": {"Si11": "Si12 2.31, Si16 2.57, Al145 2.50", "Al145": "Si27 2.41, Si23 2.47, Si11 2.50, Si12 2.69"}, "loewdin_charges_e": {"Si11": 0.05, "Al145": 0.23, "mean of all atoms": 0.04}, "moments_muB": {"cell": 1.0, "Si4": 0.55}, "gap_eV": {"r²SCAN+rVV10": 0.48, "HSE06-D3(BJ)": 0.79}, "dipole_e_Å": -0.2, "other_bonds_since_the_reactants": "Si11–Si16, Si12–Al145 and Si27–Al145 formed, and Si7–Al145, Si11–Si23 and Si11–Si27 parted"}]}, "structures": {"about": "Positions in Å of the reacting groups and the atoms that hold them, with the vacuum along +z. The slab is periodic in its plane, so two bonded atoms may be printed a cell apart. The minima and saddles are r²SCAN+rVV10's.", "the path's start": "Si7 8.45 3.80 14.92; Si11 8.34 7.52 15.01; Si12 10.73 7.54 14.97; Si15 8.60 11.40 14.66; Si16 10.81 11.36 15.37; Si23 7.73 5.67 13.66; Si27 7.63 9.44 13.87; Al145 7.73 5.60 16.43", "saddle 1": "Si7 8.40 3.78 14.87; Si11 8.78 8.61 16.19; Si12 10.52 7.75 14.80; Si15 8.63 11.38 14.57; Si16 10.84 11.44 15.32; Si23 7.53 5.42 13.48; Si27 7.80 9.30 13.99; Al145 8.00 6.48 15.53", "saddle 2": "Si7 8.61 3.60 14.65; Si11 8.80 9.05 16.37; Si12 10.83 7.91 15.40; Si15 8.57 11.15 15.01; Si16 10.87 11.42 14.85; Si23 7.56 5.41 13.73; Si27 7.67 9.43 13.71; Al145 8.32 7.37 14.78", "saddle 3": "Si7 8.61 3.63 14.64; Si11 9.31 8.89 16.58; Si12 10.83 7.78 15.20; Si15 8.52 11.15 14.86; Si16 10.81 11.38 14.94; Si23 7.60 5.51 13.81; Si27 7.58 9.36 13.76; Al145 8.09 7.45 15.12", "the path's end": "Si7 8.64 3.82 14.63; Si11 10.12 9.05 16.56; Si12 11.13 7.68 15.01; Si15 8.38 11.54 14.43; Si16 10.58 11.10 15.08; Si23 7.68 5.82 13.99; Si27 7.53 9.57 13.68; Al145 8.45 7.87 15.13"}, "notes_on_the_results": {"doubts": ["The program warned of the lowest product in HSE06-D3(BJ) (dispersion reference change).", "Another proposed path, which might be lower, came to nothing in DFT. The saddles that were found don't join the two ends."]}, "run_times": ["relaxations with the learned potential PET-MAD and D3(BJ), 5 runs (145 atoms): 62 to 360 s each on 8 vCPUs (AMD EPYC, Intel Xeon).", "r²SCAN+rVV10 relaxation in our DFT code, with the learned potential PET-MAD choosing the steps, 10 runs (145 atoms): 191 to 783 s each on 16 vCPUs (AMD EPYC).", "r²SCAN+rVV10 single point in our DFT code, with a search for lower electronic states, 18 runs (145 atoms): 146 to 362 s each on 16 vCPUs (AMD EPYC, Intel Xeon).", "search for the step's paths with the learned potential PET-MAD and D3(BJ) (145 atoms): 6,007 s on 16 vCPUs (AMD EPYC).", "r²SCAN+rVV10 search for saddles and their ends in our DFT code, with the learned potential PET-MAD choosing the steps (145 atoms): 30,376 s on 16 vCPUs (AMD EPYC).", "rev-vdW-DF2 single point in our DFT code, with a search for lower electronic states, 3 runs (145 atoms): 114 to 138 s each on 16 vCPUs (AMD EPYC, Intel Xeon).", "RPBE single point in our DFT code, with a search for lower electronic states, 3 runs (145 atoms): 68 to 143 s each on 16 vCPUs (AMD EPYC, Intel Xeon).", "HSE06-D3(BJ) single point in our DFT code, with a search for lower electronic states, 3 runs (145 atoms): 17 to 18 s each on one H200.", "rev-vdW-DF2 single points on 4 structures in our DFT code, with a search for lower electronic states (145 atoms): 505 s on 16 vCPUs (AMD EPYC).", "RPBE single points on 4 structures in our DFT code, with a search for lower electronic states (145 atoms): 240 s on 16 vCPUs (AMD EPYC).", "HSE06-D3(BJ) single points on 4 structures in our DFT code, with a search for lower electronic states (145 atoms): 65 s on one H200.", "r²SCAN+rVV10 force constants by finite differences in our DFT code, 6 runs (145 atoms): 696 to 1,101 s each on 16 vCPUs (AMD EPYC)."]}